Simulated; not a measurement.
{"material": "amorphous Si₇₆Te₂₄ oxide", "family": "optical oxide films and glasses", "design": {"base": "Si", "second": "Te", "second_percent": 24, "third": null, "third_percent": 0, "fourth": null, "fourth_percent": 0}, "nominal_atomic_percent": {"O": 66.67, "Si": 25.33, "Te": 8.0}, "method": "One cell of this glass, which learned potentials quenched from the melt and DFT then relaxed. One cell's values scatter about the glass's. Springs kept the hot anions from pairing. So fast a quench leaves more disorder than a real glass has, and the composition may really crystallise or unmix. VASP then calculated the cells in r²SCAN+rVV10 at one k-point, without spin. A cell counts as relaxed if no force is over 0.15 eV/Å. A learned potential proposes how the ions follow a strain or a field, and directions in which it slides are pinned. That can leave one cell's modulus a fifth too high. The moduli are Voigt's averages, an upper bound. Neighbours are counted within 1.32 times the cation's usual distance to its three nearest anions, and their means are over the cations. The mean bond length averages each kind of bond's median. The formation energy is from the elements' crystals and molecules, whose runs had their own cutoff and k-meshes, with no correction. The electrons' responses are plain r²SCAN's. The spectrum is of independent electrons on a finer mesh, with the empty bands raised by HSE06's shift. Tauc's line is fitted where α is 30,000 to 200,000 per cm, and no gap is given where it ends well below the cells' lowest transitions. The index is at 633 nm, from ε∞ in a finite field, with that spectrum's dispersion.", "check_against_measurements": {"summary": "Against measurements on dense films and bulk glasses of oxides and oxynitrides, this method's mean error, and its root-mean-square error in a change, were: density 1% low and 5% (45 cases); Young's modulus 18% low and 21% (29 cases); index 1% high and 3% (34 cases); dielectric constant κ 3% low and 37% (76 cases); Tauc gap 13% low and 23% (31 cases, and 1 with no value). Over amorphous materials of all sorts, they were 1% high and 2% for 50 bond lengths, and 1% high and 13% for 53 coordination numbers. No formation energy or thermal conductivity was compared.", "properties": {"density": {"bar": "met", "least_change_taken_as_resolved": "12%"}, "Young's modulus": {"bar": "missed, with an error in a change of 21% (23% among films), against a bar of 11% and 64% for predicting no change", "least_change_taken_as_resolved": "26%"}, "refractive index": {"bar": "missed, with an error in a change of 4.1% among films, against a bar of 3.5% and 19% for predicting no change", "least_change_taken_as_resolved": "7%"}, "dielectric constant κ": {"bar": "missed, with an error in a change of 37% (45% among films), against a bar of 15% and 90% for predicting no change", "least_change_taken_as_resolved": "57%"}, "Tauc gap": {"bar": "missed, with an error in a change of 23%, against a bar of 9% and 39% for predicting no change", "least_change_taken_as_resolved": "26%"}, "mean bond length": {"bar": "missed, with an error in a change of 2.7% among films, against a bar of 2% and 22% for predicting no change", "least_change_taken_as_resolved": "4%"}, "mean coordination number": {"bar": "missed, with an error in a change of 13% (15% among films), against a bar of 10% and 69% for predicting no change", "least_change_taken_as_resolved": "17%"}}}, "atoms_in_the_cell": {"O": 66, "Si": 25, "Te": 8}, "density_g_per_cm3": 3.035, "youngs_modulus_gpa": 58.231, "mean_coordination": 3.97, "mean_bond_length_angstrom": 1.701, "formation_energy_ev_per_atom": -2.485, "bulk_modulus_gpa": 32.989, "shear_modulus_gpa": 24.146, "failures": [], "structure_from_the_learned_potential": {"cubic_cell_side_angstrom": 11.507, "positions_angstrom": {"O": [[7.919, 1.949, 7.348], [9.271, 3.629, 10.786], [6.771, 10.447, 4.236], [9.832, 3.372, 6.412], [7.917, 8.901, 7.051], [6.362, 8.321, 2.974], [4.249, 4.417, 5.849], [5.097, 0.881, 10.745], [8.141, 6.527, 1.955], [2.188, 9.795, 11.158], [10.441, 6.768, 3.256], [10.949, 0.157, 3.848], [8.709, 9.936, 2.126], [0.772, 7.752, 10.241], [3.182, 0.101, 4.388], [5.375, 6.846, 5.843], [1.983, 9.319, 8.451], [8.902, 1.56, 4.801], [6.248, 3.055, 0.225], [10.05, 4.667, 1.642], [0.04, 10.312, 9.867], [1.833, 3.882, 1.654], [5.958, 5.223, 3.934], [0.785, 7.134, 5.162], [0.555, 7.05, 7.744], [10.621, 8.828, 6.626], [3.024, 7.537, 6.739], [2.12, 2.809, 4.09], [10.755, 5.611, 9.337], [3.574, 5.851, 1.384], [5.304, 8.908, 7.439], [5.278, 7.966, 10.706], [9.983, 8.256, 9.27], [1.14, 0.523, 1.751], [1.517, 7.001, 2.606], [9.538, 6.497, 11.324], [10.034, 0.556, 1.422], [6.918, 5.917, 11.071], [6.838, 9.64, 9.459], [11.369, 2.523, 2.756], [4.285, 9.095, 5.026], [0.592, 4.847, 3.822], [3.801, 8.311, 2.394], [2.946, 4.089, 8.465], [5.242, 3.094, 9.323], [4.725, 5.66, 9.547], [4.368, 3.368, 1.978], [7.649, 8.338, 0.13], [8.636, 4.904, 3.849], [9.414, 10.583, 8.335], [11.291, 9.74, 1.248], [10.22, 2.217, 8.725], [3.397, 3.953, 11.048], [3.082, 2.164, 6.418], [3.564, 6.171, 3.999], [6.775, 7.127, 8.719], [7.506, 1.773, 9.875], [9.203, 10.656, 5.615], [9.281, 10.31, 11.046], [0.831, 3.006, 7.452], [5.657, 1.042, 1.794], [7.231, 3.488, 5.395], [10.952, 0.999, 6.383], [6.922, 3.127, 2.78], [5.875, 10.249, 0.463], [3.512, 11.268, 1.201]], "Si": [[4.079, 4.196, 9.595], [8.434, 2.592, 5.965], [5.9, 6.63, 10.003], [6.407, 9.124, 10.947], [1.089, 3.531, 3.05], [9.351, 9.701, 6.96], [3.139, 6.851, 2.597], [8.045, 6.796, 0.357], [0.467, 6.486, 3.764], [6.015, 2.165, 10.396], [10.9, 2.399, 7.223], [3.31, 4.277, 1.12], [5.821, 2.661, 1.723], [6.741, 8.661, 8.14], [9.857, 10.475, 1.05], [11.225, 0.953, 2.444], [10.018, 9.861, 9.658], [9.372, 5.701, 2.655], [4.459, 8.098, 6.328], [4.77, 5.64, 4.947], [10.041, 0.457, 5.153], [1.3, 9.276, 9.884], [11.213, 7.149, 9.139], [7.19, 4.208, 3.954], [4.967, 0.079, 0.649]], "Te": [[10.609, 4.873, 11.224], [7.99, 9.13, 3.695], [2.376, 3.972, 6.667], [4.953, 9.654, 3.364], [8.527, 3.089, 8.927], [1.783, 10.229, 1.468], [3.715, 1.808, 4.61], [1.202, 8.474, 6.64]]}}, "structure_relaxed_by_dft": {"cubic_cell_side_angstrom": 11.498, "positions_angstrom": {"O": [[7.891, 1.942, 7.332], [9.195, 3.636, 10.771], [6.784, 10.402, 4.275], [9.759, 3.417, 6.393], [7.978, 8.904, 7.072], [6.342, 8.311, 2.991], [4.239, 4.411, 5.82], [5.048, 0.862, 10.712], [8.171, 6.56, 1.981], [2.165, 9.624, 11.267], [10.458, 6.746, 3.302], [10.964, 0.187, 3.847], [8.666, 9.929, 2.156], [0.71, 7.641, 10.262], [3.252, 0.133, 4.433], [5.41, 6.825, 5.814], [1.993, 9.194, 8.527], [8.89, 1.559, 4.788], [6.211, 3.04, 0.171], [10.073, 4.685, 1.626], [0.067, 10.232, 9.937], [1.833, 3.922, 1.615], [5.951, 5.202, 3.884], [0.844, 7.134, 5.177], [0.548, 7.004, 7.737], [10.709, 8.887, 6.679], [3.072, 7.477, 6.766], [2.151, 2.762, 3.997], [10.647, 5.578, 9.29], [3.587, 5.883, 1.354], [5.356, 8.89, 7.413], [5.271, 7.957, 10.676], [9.956, 8.248, 9.252], [1.114, 0.517, 1.707], [1.527, 7.011, 2.607], [9.525, 6.484, 11.319], [9.994, 0.554, 1.436], [6.906, 5.916, 11.099], [6.847, 9.647, 9.462], [11.362, 2.542, 2.722], [4.286, 9.067, 5.026], [0.646, 4.839, 3.832], [3.809, 8.341, 2.396], [2.933, 4.141, 8.429], [5.208, 3.054, 9.259], [4.781, 5.634, 9.493], [4.372, 3.399, 1.954], [7.629, 8.342, 0.151], [8.636, 4.87, 3.828], [9.456, 10.608, 8.363], [11.258, 9.72, 1.319], [10.172, 2.272, 8.705], [3.418, 3.968, 11.012], [2.973, 2.224, 6.4], [3.573, 6.182, 3.98], [6.821, 7.131, 8.729], [7.48, 1.744, 9.844], [9.25, 10.664, 5.635], [9.275, 10.282, 11.066], [0.767, 3.164, 7.431], [5.609, 1.046, 1.768], [7.181, 3.457, 5.349], [10.96, 1.083, 6.368], [6.932, 3.118, 2.72], [5.842, 10.24, 0.465], [3.462, 11.242, 1.181]], "Si": [[4.082, 4.195, 9.549], [8.391, 2.589, 5.943], [5.921, 6.621, 9.994], [6.392, 9.122, 10.943], [1.108, 3.533, 3.011], [9.404, 9.722, 6.985], [3.153, 6.871, 2.578], [8.04, 6.803, 0.378], [0.504, 6.48, 3.784], [5.977, 2.131, 10.346], [10.858, 2.483, 7.208], [3.318, 4.306, 1.089], [5.806, 2.662, 1.681], [6.784, 8.664, 8.142], [9.83, 10.457, 1.087], [11.209, 0.968, 2.427], [10.025, 9.847, 9.681], [9.393, 5.696, 2.665], [4.494, 8.068, 6.324], [4.78, 5.628, 4.914], [10.056, 0.486, 5.153], [1.296, 9.157, 9.961], [11.154, 7.102, 9.112], [7.183, 4.185, 3.91], [4.916, 0.072, 0.634]], "Te": [[10.557, 4.853, 11.181], [7.976, 9.082, 3.705], [2.345, 4.048, 6.649], [4.952, 9.66, 3.383], [8.461, 3.086, 8.911], [1.757, 10.211, 1.535], [3.726, 1.857, 4.647], [1.263, 8.429, 6.69]]}}, "run_times": ["melt and quench on the learned potential PET-MAD-S 1.6 (with VASP's single points, to correct its pressure), 6 runs (99 to 102 atoms): 4,293 to 6,871 s each on 4 vCPUs (AMD EPYC, Intel Xeon).", "r²SCAN+rVV10 relaxation in VASP, 6 runs (99 to 102 atoms): 397 to 938 s each on 16 vCPUs (AMD EPYC, Intel Xeon).", "r²SCAN response to a field in VASP, 4 runs (99 to 102 atoms): 843 to 2,574 s each on 16 vCPUs (AMD EPYC, Intel Xeon).", "r²SCAN+rVV10 force constants in VASP, 4 runs (99 to 102 atoms): 407 to 969 s each on 16 vCPUs (AMD EPYC, Intel Xeon).", "r²SCAN+rVV10 elastic constants in VASP, 6 runs (99 to 102 atoms): 849 to 1,845 s each on 16 vCPUs (AMD EPYC).", "HSE06 levels in VASP, 4 runs (99 to 102 atoms): 162 to 218 s each on 16 vCPUs (AMD EPYC, Intel Xeon).", "r²SCAN optical spectrum in VASP, 4 runs (99 to 102 atoms): 373 to 774 s each on 16 vCPUs (AMD EPYC, Intel Xeon).", "r²SCAN response to a field in VASP (again, by damped steps, as the Born charges had missed their sum rule), 2 runs (99 to 102 atoms): 2,615 to 2,759 s each on 16 vCPUs (AMD EPYC)."]}